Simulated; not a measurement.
{"formula": "Zr2CrB6", "space_group": "P6/mmm", "property": "relaxed structure and formation energy", "method": {"name": "r²SCAN", "program": "dft", "known_error": "On magnetic metals in our tests, it missed measured formation enthalpies by 0.08 eV per atom and volumes by 2% on average. Its competing phases and elements may have used any of our builds. Put on one zero, their energies agreed within 0.13 meV per atom in nine of ten, but about one magnetic run in fifty ended in another state."}, "notes": ["A learned potential took the relaxation's first steps, and DFT finished it. No distortion of lower symmetry was looked for, except any that an order of spins or orbitals brings, so the crystal may be unstable against one.", "The hull is built from a list of measured and predicted phases of these elements, in the same method. Most of those were relaxed by a learned potential and then loosely by DFT, which in a few left the potential's cell as it was.", "In our tests the cohesive energies of 22 transition metals missed by 0.4 eV per atom on average, and a compound carries its elements' errors in proportion.", "The states at the Fermi level are averaged over about 0.1 eV.", "Our list of phases has no other structure of this formula, so none was compared.", "r²SCAN puts the magnetic metals Cr, Fe and Co too low in energy beside many of their compounds, so one that has been made can seem unstable, most of all where that element is among its competing phases. In our tests, the formation energies of CoSb, Co₂P, Zr₂Co, HfCo₂, FeGe, FeSi and Cr₃Si lay about 0.1 to 0.2 eV per atom above measured ones, but those of Pt's alloys with Cr or Fe (CrPt₃, FePt, FePt₃ and Fe₃Pt) lay about as far below.", "r²SCAN can give a metal moments that are too large, or that the real one lacks, and can choose the wrong order."], "structure": {"cell": {"a": 5.383, "c": 3.444}, "sites": [["Zr", "2c", "1/3", "2/3", 0], ["Cr", "1a", 0, 0, 0], ["B", "6k", 0.3276, 0, 0.5]], "relaxed_in": "r²SCAN", "before_relaxation": {"source": "a guess, made by putting other elements into a known structure and scaling its cell", "space_group": "P6/mmm", "cell": {"a": 5.434, "c": 3.307}, "sites": [["Zr", "2c", "1/3", "2/3", 0], ["Cr", "1a", 0, 0, 0], ["B", "6k", 0.331, 0, 0.5]]}}, "values": {"formation_energy_eV_per_atom": -0.753, "energy_above_hull_meV_per_atom": 81, "cohesive_energy_eV_per_atom": 6.53, "band_gap_eV": 0.0, "states_at_fermi_level_per_eV_per_atom": 0.15, "unenhanced_sommerfeld_coefficient_mJ_per_K2_per_mol_of_atoms": 0.35, "density_g_per_cm3": 5.75, "volume_Å3_per_atom": 9.6, "magnetic_order": "ferromagnetic", "kind_of_order_is_decided_in_this_method": true, "net_moment_μB_per_formula_unit": 2.24, "dimensions_of_bonding": 3, "is_polar": false, "nearest_neighbours_Å": {"B–B": 1.76, "Cr–B": 2.46, "Zr–B": 2.5}, "neighbours": {"Zr": "12 B at 2.50 Å, 5 Zr (3 at 3.11 and 2 at 3.44 Å) and 3 Cr at 3.11 Å", "Cr": "12 B at 2.46 Å and 6 Zr at 3.11 Å", "B": "3 B (2 at 1.76 and 1 at 1.86 Å), 2 Cr at 2.46 Å and 4 Zr at 2.50 Å"}, "shortest_distances_of_other_pairs_Å": {"Cr–Cr": 3.44}, "lowest_mixture_of_other_formulas": [{"formula": "ZrCrB4", "space_group": "Pbam", "share_of_atoms": 0.667, "formation_energy_eV_per_atom": -0.719, "structure_is_from": "OQMD"}, {"formula": "ZrB2", "space_group": "P6/mmm", "share_of_atoms": 0.333, "formation_energy_eV_per_atom": -1.063, "structure_is_from": "the Materials Project"}], "energy_above_that_mixture_meV_per_atom": 81}, "notes_on_the_results": {"notes": ["The formation energy is relative to ω-Zr (lower in r²SCAN than its usual form), antiferromagnetic bcc Cr and α-rhombohedral B.", "Its electrons could fill whole bands, but these overlap the next by at least 1.35 eV."]}, "run_times": {"relaxation_and_ground_state": ["The learned potential PET-OMat, first guess at the structure, which DFT may not use (9 atoms): 7 s on 4 vCPUs (Intel Xeon).", "r²SCAN single point, 4 runs (9 atoms): from 8 s (175 k-points, spin-polarised) to 15 s (1,134 k-points, spin-polarised) on 4 vCPUs (AMD EPYC), summing to 40 s.", "r²SCAN single point, 8 runs (spin-polarised): from 8 s (18 atoms, 384 k-points, light settings) to 36 s (36 atoms, 252 k-points) on 16 vCPUs (AMD EPYC), summing to 2.5 min.", "r²SCAN relaxation, 3 runs (spin-polarised): from 9 s (9 atoms, 539 k-points, 7 steps) to 25 s (36 atoms, 108 k-points, 5 steps) on 16 vCPUs (AMD EPYC), summing to 49 s.", "r²SCAN single point with band energies (9 atoms, 1,134 k-points, bands at 204 k-points, spin-polarised): 8 s on 16 vCPUs (AMD EPYC).", "Together these used 58 vCPU-minutes."]}}